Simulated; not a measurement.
{"formula": "TaFe4Pt", "space_group": "F-43m", "property": "magnetic ground state among collinear orders", "method": {"name": "r²SCAN", "program": "dft", "known_error": "On metals of V to Ni other than oxides and halides in our tests, it told rightly whether a magnet has a net moment or is an antiferromagnet in 82 of 96, made strong magnets' net moments 14% too large on average, and gave moments to 13 of 22 that have no magnetic order. Its competing phases and elements may have used one too. Put on one zero, their energies agreed within 0.13 meV per atom in nine of ten, but about one magnetic run in fifty ended in another state."}, "notes": ["The moments are spins alone, and a site's is that within a sphere whose radius is about 0.4 of its atom's shortest bond.", "The values with spin–orbit coupling rest on a further run, with no atom moved and the spins started along c. All the others leave it out.", "The polarisation is averaged over about 0.1 eV.", "Moments that are too large can reverse the polarisation's sign, as they do in iron.", "r²SCAN puts the magnetic metals Cr, Fe and Co too low in energy beside many of their compounds, so one that has been made can seem unstable, most of all where that element is among its competing phases.", "In our tests r²SCAN made most magnetic metals' net moments too large, a few by over half. A weak moment can be several times too large, and even a large one may not be real."], "caution": "Some of these results are doubtful; see the notes after them.", "structure": {"cell": {"a": 6.785}, "sites": [["Ta", "4a", 0, 0, 0], ["Fe", "16e", 0.6259, 0.6259, 0.6259], ["Pt", "4c", 0.25, 0.25, 0.25]], "relaxed_in": "r²SCAN", "starting_structure": "a calculated one from the Alexandria database"}, "values": {"magnetic_order": "ferrimagnetic", "kind_of_order_is_decided_in_this_method": true, "net_moment_μB_per_formula_unit": 9.18, "magnetisation_T": 1.37, "site_moments_μB": {"Ta": -0.64, "Fe": 2.56, "Pt": 0.25}, "spin_polarisation_at_fermi_level_percent": 22, "with_spin_orbit": {"sizes_of_spin_moments_μB": {"Ta": 0.63, "Fe": 2.57, "Pt": 0.26}, "net_spin_moment_μB_per_formula_unit": 9.26}, "without_it_on_the_same_k_points": {"sizes_of_spin_moments_μB": {"Ta": 0.64, "Fe": 2.57, "Pt": 0.26}, "net_spin_moment_μB_per_formula_unit": 9.26}, "list_of_orders": [{"order": "parallel spins on Fe with Ta opposed", "energy_meV_per_magnetic_atom": 0}, {"order": "spins opposed in none of the Fe–Fe pairs at 2.38 Å and half at 2.42 Å", "energy_meV_per_magnetic_atom": 141}, {"order": "spins opposed in none of the Fe–Fe pairs at 2.38 Å and 2/3 at 2.42 Å", "energy_meV_per_magnetic_atom": 190}, {"order": "spins opposed in half of the Fe–Fe pairs at 2.38 Å and none at 2.42 Å", "energy_meV_per_magnetic_atom": 207}]}, "ground_state": {"method": "r²SCAN", "program": "dft", "energy_above_hull_meV_per_atom": 28}, "notes_on_the_results": {"notes": ["By their coarse meshes of k-points, the list's energies can be several meV off.", "This is the lowest state found from nine collinear starts. The list's distances and energies, per Fe, are from rougher runs with fewer k-points, on the structure relaxed from parallel spins. With the two compared states relaxed and with the full k-points, the best other state whose large spins aren't parallel lies 137 meV per Fe higher. The list leaves out further states, from +241 up."]}}